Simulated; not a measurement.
{"formula": "C4H8Cl2O", "space_group": "C2/c", "property": "orbital make-up of the electronic states", "method": {"name": "r²SCAN+rVV10, with Löwdin's projections of the states", "program": "our DFT code", "known_error": "In our tests on 61 crystals, our DFT code and VASP agreed within 0.05 eV on a centre and 1 point on a share nine times in ten, but another choice of orbitals often changes a share by 10 to 60% of itself, and typically moves a centre by 0.1 eV, or by 0.3 for an early metal's d and 0.7 for a metal's p."}, "notes": ["Our DFT code projects the states on free atoms' orbitals, made orthogonal by Löwdin's method, and our own script averages over energy, so counts and shares are approximate.", "A shell's centre is the mean energy of the middle 80% of its filled states, over all its element's atoms, and its marks are the means around their 10% and 90% points. Its count includes its share of the bonds, so a formally empty shell has one too.", "What a shell has below the lowest energy that is counted, as in the 2s bands of N, O and F, is left out, so its count can be short.", "Energies are from the valence-band top, and states are counted down to −12 eV. A shell may have gaps between its marks, so its centre is a mean and needn't be a level. Weight in a distant band can pull a mark far out, and the centre too.", "The shares of the highest filled and the lowest empty state are means over any states that are degenerate with them. Those within 0.3 eV can differ, since a flatter band nearby can outweigh that state.", "The rest of the states lies in shells that aren't named, such as most elements' outer s, or in no orbital, as between the atoms.", "The remaining notes are on the crystal's structure and ground state.", "In a crystal of molecules, the gap in r²SCAN+rVV10 was typically 35 to 45% narrower than by G₀W₀ in our tests."], "values": {"filled_shells": {"C 2p": {"electrons_per_atom": 2.8, "centre_eV": -4.85, "lower_mark_eV": -6.7, "upper_mark_eV": -2.5}, "H 1s": {"electrons_per_atom": 0.6, "centre_eV": -4.8, "lower_mark_eV": -8.4, "upper_mark_eV": -2.6}, "O 2p": {"electrons_per_atom": 4.6, "centre_eV": -3.12, "lower_mark_eV": -6.6, "upper_mark_eV": -0.1}, "Cl 3p": {"electrons_per_atom": 5.1, "centre_eV": -2.56, "lower_mark_eV": -5.7, "upper_mark_eV": -1.3}}, "shares_within_0.3_eV_of_the_valence_band_top_percent": {"O 2p": 67, "C 2p": 23, "Cl 3p": 4, "H 1s": 2, "the rest": 4}, "shares_within_0.3_eV_of_the_conduction_band_bottom_percent": {"C 2p": 52, "O 2p": 25, "H 1s": 16, "Cl 3p": 1, "the rest": 5}, "shares_of_the_highest_filled_state_percent": {"O 2p": 65, "C 2p": 24, "Cl 3p": 5, "H 1s": 2, "the rest": 3}, "shares_of_the_lowest_empty_state_percent": {"C 2p": 53, "O 2p": 23, "H 1s": 17, "Cl 3p": 1, "the rest": 6}}, "structure": {"cell": {"a": 13.864, "b": 8.218, "c": 13.059, "beta": 114.98}, "sites": [["C", "8f", 0.0182, 0.0261, 0.3801], ["C", "8f", 0.0685, 0.1385, 0.9059], ["C", "8f", 0.0896, 0.1689, 0.4305], ["C", "8f", 0.1998, 0.3941, 0.2376], ["H", "8f", 0.0098, 0.2346, 0.8694], ["H", "8f", 0.0485, 0.283, 0.397], ["H", "8f", 0.1113, 0.1548, 0.9972], ["H", "8f", 0.1286, 0.145, 0.8724], ["H", "8f", 0.1158, 0.1665, 0.5222], ["H", "8f", 0.1615, 0.1592, 0.4161], ["H", "8f", 0.1554, 0.282, 0.2291], ["H", "8f", 0.2147, 0.1224, 0.7285], ["O", "8f", 0.0771, 0.0438, 0.1785], ["Cl", "8f", 0.158, 0.4808, 0.1006], ["Cl", "8f", 0.1739, 0.4717, 0.8299]], "relaxed_in": "r²SCAN+rVV10", "starting_structure": "a measured one from the Crystallography Open Database"}, "ground_state": {"method": "r²SCAN+rVV10", "program": "our DFT code", "energy_above_hull_meV_per_atom": 156, "magnetic_order": "none"}, "notes_on_the_results": {"notes": ["The remaining notes are on the crystal's structure and ground state.", "Its volume ends 9% smaller and its cell's c ends 6% shorter than in the measured structure from which it began. The calculation leaves out thermal and zero-point expansion."]}, "run_times": {"this_property": ["Our DFT code, r²SCAN+rVV10 single point with density of states (60 atoms, 4×4×4 k-mesh, 9×9×9 k-mesh for the density of states): 4.6 min on 16 vCPUs (Intel Xeon)."]}}